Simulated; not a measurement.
{"material": "NbIr on c-BN(110)", "family": "contacts to nitride semiconductors", "design": {"semiconductor": "c-BN", "face": "(110)", "contact": "NbIr"}, "name": "NbIr on c-BN(110)", "semiconductor": "c-BN", "semiconductor_face": "(110)", "contact": "NbIr", "contact_structure": "relaxed from COD 2310164", "contact_space_group": "P4/mmm", "spin": "none, so any magnetic order is left out", "terminating_element": null, "segregated_element": null, "method": "Periodic cells of alternating semiconductor and contact, each with two interfaces and its own orientation of the contact, which takes the strain. The learned potential PET-MAD chose each cell's endings and arrangement. Our DFT code then relaxed all but the semiconductor's middle in r²SCAN (PAW, 480 eV). A barrier joins r²SCAN's Fermi level to the bulk's HSE06 band edges through the electrostatic potential in that middle, with spin–orbit coupling in the valence edge. It and the interface energy are means of the cell's two interfaces. The interface energy is against the bulk semiconductor and the strained contact, whose strain energy is the learned potential's, at the chemical potentials given, which are in the middle of any range that is left free, and against the pure element for any added atoms. That with no reservoir has each cell at the potentials that favour it least, of those that the two crystals allow. A relaxation has settled once its forces are under 0.12 eV/Å and the next step promises under 0.03 eV, or once they are under 0.35 eV/Å and two steps have gained under 0.03 eV.", "check_against_measurements": {"summary": "This method failed its comparison with measurements on such contacts. Against published electron barriers of 13 contacts on GaN and AlN, it was 1.16 eV off (root mean square), though studies of n-type and p-type layers differ by more than that among themselves. Within one study, the difference between two contacts was 1.00 eV off, which is worse than the 0.42 eV of predicting none. AlGaN₂, BN, most compounds and interface energies are unchecked. That comparison came before the search was made to favour stoichiometric faces, and a rerun of most of its cases was still worse than predicting none. The calculated gaps of GaN and AlN are 3.15 and 5.61 eV, against a measured 3.43 (Liu et al., MRS Proceedings) and 6.02 (Physical Review B 82, 075208, 2010). So these values are this method's, and aren't known to be a real contact's.", "properties": {}}, "notes": ["every interface is clean and at 0 K; the search lets the outer 3 to 4 Å of each crystal mix, which for a reactive metal can take up most or all of the contact, as that may be only 11 Å thick", "the search is short and can miss the lowest arrangement, and the barriers have no image lowering or band bending", "the k-mesh is shifted to leave out the zone's centre, so states at a band's very edge aren't sampled; a negative barrier means that the Fermi level lies in the band, and its size is rough", "VASP supplied the band edges' small steps from the k-mesh to the true extrema, and the spin–orbit shift", "in choosing the cells, any more or less N than a stoichiometric face has was priced at whichever end of the semiconductor's range of chemical potentials favours it least"], "electron_barrier_eV": 3.1, "hole_barrier_eV": 2.68, "hse06_band_gap_eV": 5.78, "interface_energy_J_per_m2": 3.74, "interface_energy_with_no_reservoir_J_per_m2": 4.07, "values_are": "means over the cells", "cells_without_a_result": 0, "barrier_standard_error_eV": 0.19, "barrier_standard_error_is": "from the 0.27 eV by which such a contact's cells usually scatter", "chemical_potentials_against_the_elements_eV": {"B": -1.32, "N": -1.32, "Nb": -0.59, "Ir": -0.59}, "cells": [{"contact_face": "(111)", "contact_strains_percent": [3.1, 1.3], "area_angstrom2": 55.4, "formula": "B96Ir24N96Nb21", "electron_barrier_eV": 2.97, "hole_barrier_eV": 2.82, "interface_energy_J_per_m2": 4.06, "rough_electron_barriers_at_the_semiconductors_upper_and_lower_faces_from_the_field_in_its_middle_eV": [2.87, 3.07], "k_mesh": [4, 4, 1], "largest_force_eV_per_angstrom": 0.222, "relaxation_settled": true, "thickest_mixed_layer_angstrom": 0.0, "contact_atoms": 45, "contact_atoms_over_3.6_angstrom_from_the_semiconductors": 29, "structure_from_the_learned_potential": {"lattice_angstrom": [[2.555, 7.227, 0.0], [-7.665, 0.0, 0.0], [2.93, -0.843, 34.383]], "species": ["Nb", "Nb", "Nb", "Ir", "Ir", "Ir", "Nb", "Nb", "Nb", "Ir", "Ir", "Ir", "N", "N", "B", "N", "N", "B", "N", "B", "B", "N", "B", "B", "B", "N", "N", "B", "N", "B", "N", "N", "B", "B", "B", "N", "N", "N", "N", "N", "N", "B", "B", "N", "B", "B", "B", "B", "B", "B", "B", "B", "N", "B", "B", "N", "N", "N", "N", "N", "B", "B", "N", "N", "B", "N", "B", "B", "N", "N", "B", "N", "N", "N", "N", "N", "N", "N", "B", "B", "B", "B", "B", "B", "N", "N", "N", "N", "N", "N", "B", "B", "B", "B", "B", "B", "N", "N", "N", "N", "N", "N", "B", "B", "B", "B", "B", "B", "N", "N", "N", "N", "N", "N", "B", "B", "B", "B", "B", "B", "N", "N", "N", "N", "N", "N", "B", "B", "B", "B", "B", "B", "N", "N", "N", "N", "N", "N", "B", "B", "B", "B", "B", "B", "N", "B", "N", "N", "B", "B", "B", "B", "N", "N", "B", "N", "N", "N", "N", "N", "B", "N", "B", "N", "B", "B", "B", "B", "B", "B", "B", "B", "N", "B", "B", "N", "N", "N", "N", "N", "N", "B", "B", "N", "N", "B", "B", "N", "B", "B", "N", "N", "B", "B", "N", "B", "B", "N", "B", "N", "N", "B", "N", "N", "Ir", "Ir", "Ir", "Nb", "Nb", "Nb", "Ir", "Ir", "Ir", "Nb", "Nb", "Nb", "Ir", "Ir", "Ir", "Nb", "Nb", "Nb", "Ir", "Ir", "Ir", "Nb", "Nb", "Nb", "Ir", "Ir", "Ir", "Nb", "Nb", "Nb", "Ir", "Ir", "Ir"], "cartesian_positions_angstrom": [[-5.647, 2.643, -13.716], [-1.664, 0.035, -13.735], [-2.483, 4.853, -13.671], [-3.001, 2.134, -12.82], [-6.665, 0.062, -12.885], [0.261, 4.757, -12.737], [-4.729, 4.904, -11.879], [-0.303, 2.32, -11.698], [-1.562, 6.805, -11.603], [-5.311, 1.793, -11.33], [-1.339, -0.029, -11.186], [-2.195, 4.216, -11.156], [-5.141, 6.214, -9.61], [-2.551, 2.685, -9.558], [-3.745, 5.457, -9.585], [0.009, 6.263, -9.566], [-0.025, 2.641, -9.539], [-1.302, 1.802, -9.51], [-2.528, 6.342, -9.53], [-3.846, 1.924, -9.493], [-1.33, 5.432, -9.524], [-5.117, 2.697, -9.484], [-6.4, 1.876, -9.473], [1.262, 5.512, -9.355], [-0.028, 3.588, -8.31], [-3.821, 0.892, -8.324], [1.259, 4.482, -8.305], [-7.659, -0.008, -8.293], [-6.395, 0.864, -8.306], [-5.101, 0.009, -8.305], [-3.816, 4.515, -8.307], [-1.286, 0.852, -8.295], [-2.55, 3.593, -8.288], [-5.101, 3.642, -8.296], [-2.564, -0.008, -8.293], [-1.28, 4.49, -8.294], [-5.11, 6.312, -7.033], [-5.113, 2.705, -7.026], [-0.006, 2.698, -7.022], [-2.551, 6.323, -7.021], [-2.557, 2.699, -7.015], [-3.83, 1.803, -7.007], [-3.821, 5.423, -7.006], [-0.01, 6.321, -7.02], [-1.28, 1.797, -6.999], [-6.396, 1.802, -7.009], [-1.282, 5.409, -7.002], [1.269, 5.431, -6.986], [-5.107, 3.612, -5.744], [0.002, -0.006, -5.736], [-0.007, 3.608, -5.741], [-2.554, 3.611, -5.737], [1.273, 4.518, -5.75], [-5.112, -0.004, -5.74], [-2.565, 0.0, -5.731], [-6.392, 0.903, -5.749], [-1.279, 4.517, -5.738], [-1.279, 0.896, -5.741], [-3.839, 0.903, -5.746], [-3.832, 4.517, -5.749], [1.278, 5.42, -4.459], [-6.389, 1.815, -4.467], [-5.109, 2.714, -4.472], [-5.11, 6.314, -4.471], [-1.275, 1.81, -4.462], [-2.557, 2.705, -4.47], [-1.279, 5.418, -4.461], [-3.831, 5.419, -4.466], [-2.556, 6.318, -4.47], [-0.004, 2.713, -4.471], [-3.836, 1.808, -4.468], [-0.002, 6.315, -4.468], [-1.278, 4.517, -3.194], [-3.832, 0.903, -3.194], [1.278, 4.517, -3.194], [-1.278, 0.903, -3.194], [-3.832, 4.517, -3.194], [-6.387, 0.903, -3.194], [-2.555, 0.0, -3.194], [-2.555, 3.613, -3.194], [-7.665, 0.0, -3.194], [0.0, 3.613, -3.194], [-5.11, 0.0, -3.194], [-5.11, 3.613, -3.194], [0.0, 6.323, -1.916], [-2.555, 2.71, -1.916], [-5.11, 6.323, -1.916], [0.0, 2.71, -1.916], [-2.555, 6.323, -1.916], [-5.11, 2.71, -1.916], [-1.278, 1.807, -1.916], [-1.278, 5.42, -1.916], [-6.387, 1.807, -1.916], [1.278, 5.42, -1.916], [-3.832, 1.807, -1.916], [-3.832, 5.42, -1.916], [-1.278, 0.903, -0.639], [-1.278, 4.517, -0.639], [-6.387, 0.903, -0.639], [1.278, 4.517, -0.639], [-3.832, 0.903, -0.639], [-3.832, 4.517, -0.639], [0.0, 3.613, -0.639], [0.0, 7.227, -0.639], [-5.11, 3.613, -0.639], [-5.11, 7.227, -0.639], [-2.555, 3.613, -0.639], [-2.555, 7.227, -0.639], [0.0, 2.71, 0.639], [0.0, 6.323, 0.639], [-5.11, 2.71, 0.639], [-5.11, 6.323, 0.639], [-2.555, 2.71, 0.639], [-2.555, 6.323, 0.639], [1.278, 5.42, 0.639], [-1.278, 1.807, 0.639], [-3.832, 5.42, 0.639], [-6.387, 1.807, 0.639], [-1.278, 5.42, 0.639], [-3.832, 1.807, 0.639], [1.278, 4.517, 1.916], [-1.278, 0.903, 1.916], [-3.832, 4.517, 1.916], [-6.387, 0.903, 1.916], [-1.278, 4.517, 1.916], [-3.832, 0.903, 1.916], [-7.665, 0.0, 1.916], [0.0, 3.613, 1.916], [-5.11, 0.0, 1.916], [-5.11, 3.613, 1.916], [-2.555, 0.0, 1.916], [-2.555, 3.613, 1.916], [-5.11, 6.323, 3.194], [0.0, 2.71, 3.194], [-2.555, 6.323, 3.194], [-5.11, 2.71, 3.194], [0.0, 6.323, 3.194], [-2.555, 2.71, 3.194], [-6.387, 1.807, 3.194], [1.278, 5.42, 3.194], [-3.832, 1.807, 3.194], [-3.832, 5.42, 3.194], [-1.278, 1.807, 3.194], [-1.278, 5.42, 3.194], [-1.281, 0.902, 4.467], [-2.554, 0.003, 4.462], [-1.278, 4.52, 4.472], [-3.833, 0.9, 4.468], [-0.003, 0.005, 4.46], [-2.554, 3.618, 4.465], [-5.103, 3.62, 4.468], [-5.108, 0.004, 4.458], [-3.829, 4.522, 4.472], [1.278, 4.511, 4.472], [-0.002, 3.617, 4.47], [-6.386, 0.897, 4.471], [-2.551, 2.708, 5.743], [-0.002, 6.325, 5.744], [-2.554, 6.325, 5.74], [-5.112, 6.328, 5.744], [-3.825, 1.804, 5.734], [0.003, 2.706, 5.75], [-3.834, 5.423, 5.74], [-5.101, 2.709, 5.749], [-1.273, 1.802, 5.737], [-1.276, 5.417, 5.738], [-6.381, 1.809, 5.734], [1.278, 5.419, 5.739], [-5.11, 0.009, 6.983], [-2.552, 3.608, 6.997], [-5.104, 3.611, 7.008], [-2.542, 0.002, 7.0], [-1.279, 4.511, 7.011], [0.007, 0.0, 7.009], [-0.001, 3.61, 7.011], [-3.829, 4.508, 7.022], [-6.383, 0.908, 7.018], [-1.269, 0.904, 7.017], [-3.829, 0.9, 7.026], [1.281, 4.504, 7.033], [-2.563, 2.682, 8.289], [-1.268, 5.434, 8.278], [1.295, 5.419, 8.29], [-5.101, 6.302, 8.298], [-2.548, 6.29, 8.302], [-3.82, 1.809, 8.29], [-3.836, 5.404, 8.304], [0.01, 6.292, 8.301], [-1.276, 1.816, 8.299], [-6.388, 1.815, 8.295], [0.01, 2.696, 8.328], [-5.1, 2.692, 8.327], [-5.108, 0.097, 9.363], [-2.539, 3.69, 9.446], [-1.286, 4.494, 9.44], [-5.088, 3.688, 9.503], [-2.508, 0.038, 9.466], [-6.37, 0.835, 9.511], [-0.039, 3.704, 9.525], [-1.301, 0.882, 9.518], [-3.827, 0.846, 9.555], [-0.032, 0.043, 9.557], [-3.817, 4.478, 9.596], [1.296, 4.497, 9.626], [1.539, 6.164, 11.172], [-5.248, 1.447, 11.196], [-1.427, 3.536, 11.32], [-2.474, 1.162, 11.594], [-3.522, 5.5, 11.701], [1.212, 3.627, 11.895], [-7.608, 1.154, 12.724], [-3.93, 3.202, 12.892], [-0.836, 5.925, 12.764], [-5.004, 0.643, 13.653], [-5.64, 5.752, 13.704], [-1.322, 3.325, 13.848], [-3.052, 5.426, 14.531], [-2.332, 0.865, 14.357], [-6.394, 3.101, 14.518], [-0.256, 5.435, 15.399], [-7.256, 0.495, 15.42], [-3.826, 2.879, 15.574], [-5.294, 5.047, 16.333], [-4.481, 0.264, 16.274], [-1.037, 2.688, 16.346], [-2.573, 4.869, 17.173], [0.862, 7.282, 17.132], [-6.065, 2.384, 17.267], [0.097, 4.631, 18.058], [-4.12, 6.985, 18.081], [-3.265, 2.225, 18.075], [-4.93, 4.298, 18.942], [-1.334, 6.837, 18.832], [-0.509, 1.948, 18.988], [-2.181, 4.275, 19.852], [1.238, 6.541, 19.896], [-5.402, 1.674, 19.952]]}, "structure_relaxed_in_r2scan": {"lattice_angstrom": [[2.555, 7.227, 0.0], [-7.665, 0.0, 0.0], [2.687, -0.833, 34.418]], "species": ["Nb", "Nb", "Nb", "Ir", "Ir", "Ir", "Nb", "Nb", "Nb", "Ir", "Ir", "Ir", "N", "N", "B", "N", "N", "B", "N", "B", "B", "N", "B", "B", "B", "N", "N", "B", "N", "B", "N", "N", "B", "B", "B", "N", "N", "N", "N", "N", "N", "B", "B", "N", "B", "B", "B", "B", "B", "B", "B", "B", "N", "B", "B", "N", "N", "N", "N", "N", "B", "B", "N", "N", "B", "N", "B", "B", "N", "N", "B", "N", "N", "N", "N", "N", "N", "N", "B", "B", "B", "B", "B", "B", "N", "N", "N", "N", "N", "N", "B", "B", "B", "B", "B", "B", "N", "N", "N", "N", "N", "N", "B", "B", "B", "B", "B", "B", "N", "N", "N", "N", "N", "N", "B", "B", "B", "B", "B", "B", "N", "N", "N", "N", "N", "N", "B", "B", "B", "B", "B", "B", "N", "N", "N", "N", "N", "N", "B", "B", "B", "B", "B", "B", "N", "B", "N", "N", "B", "B", "B", "B", "N", "N", "B", "N", "N", "N", "N", "N", "B", "N", "B", "N", "B", "B", "B", "B", "B", "B", "B", "B", "N", "B", "B", "N", "N", "N", "N", "N", "N", "B", "B", "N", "N", "B", "B", "N", "B", "B", "N", "N", "B", "B", "N", "B", "B", "N", "B", "N", "N", "B", "N", "N", "Ir", "Ir", "Ir", "Nb", "Nb", "Nb", "Ir", "Ir", "Ir", "Nb", "Nb", "Nb", "Ir", "Ir", "Ir", "Nb", "Nb", "Nb", "Ir", "Ir", "Ir", "Nb", "Nb", "Nb", "Ir", "Ir", "Ir", "Nb", "Nb", "Nb", "Ir", "Ir", "Ir"], "cartesian_positions_angstrom": [[-5.404, 2.803, -13.741], [-1.568, 0.078, -13.838], [-2.121, 4.969, -13.648], [-2.792, 2.196, -12.885], [-6.559, 0.336, -13.007], [0.562, 4.731, -12.775], [-4.696, 5.4, -11.871], [-0.228, 2.414, -11.72], [-1.565, 6.882, -11.61], [-5.184, 1.989, -11.356], [-1.41, 0.117, -11.245], [-2.491, 4.278, -11.148], [-5.129, 6.212, -9.646], [-2.549, 2.709, -9.537], [-3.72, 5.447, -9.562], [-0.001, 6.269, -9.588], [-0.023, 2.671, -9.564], [-1.313, 1.811, -9.555], [-2.521, 6.374, -9.527], [-3.838, 1.941, -9.479], [-1.349, 5.429, -9.538], [-5.116, 2.705, -9.449], [-6.387, 1.91, -9.485], [1.26, 5.518, -9.385], [-0.029, 3.606, -8.336], [-3.822, 0.909, -8.312], [1.264, 4.502, -8.31], [-7.658, -0.004, -8.327], [-6.398, 0.881, -8.33], [-5.099, 0.029, -8.316], [-3.812, 4.532, -8.29], [-1.281, 0.864, -8.314], [-2.548, 3.607, -8.294], [-5.091, 3.662, -8.298], [-2.57, 0.004, -8.31], [-1.281, 4.507, -8.292], [-5.112, 6.316, -7.038], [-5.111, 2.712, -7.02], [-0.005, 2.703, -7.032], [-2.55, 6.329, -7.016], [-2.546, 2.704, -7.009], [-3.825, 1.816, -7.013], [-3.821, 5.426, -7.019], [-0.007, 6.323, -7.021], [-1.276, 1.793, -7.023], [-6.395, 1.805, -7.024], [-1.28, 5.419, -7.014], [1.266, 5.428, -7.002], [-5.107, 3.608, -5.747], [-0.001, -0.003, -5.753], [-0.003, 3.607, -5.752], [-2.554, 3.609, -5.741], [1.278, 4.511, -5.748], [-5.107, -0.003, -5.75], [-2.56, -0.003, -5.743], [-6.389, 0.898, -5.747], [-1.278, 4.509, -5.741], [-1.28, 0.895, -5.745], [-3.832, 0.903, -5.744], [-3.832, 4.515, -5.741], [1.279, 5.419, -4.471], [-6.385, 1.806, -4.472], [-5.108, 2.71, -4.467], [-5.109, 6.323, -4.472], [-1.275, 1.804, -4.471], [-2.552, 2.708, -4.464], [-1.279, 5.418, -4.471], [-3.83, 5.42, -4.47], [-2.554, 6.325, -4.467], [0.002, 2.708, -4.47], [-3.83, 1.806, -4.469], [0.001, 6.32, -4.465], [-1.278, 4.517, -3.194], [-3.832, 0.903, -3.194], [1.278, 4.517, -3.194], [-1.278, 0.903, -3.194], [-3.832, 4.517, -3.194], [-6.387, 0.903, -3.194], [-2.555, 0.0, -3.194], [-2.555, 3.613, -3.194], [-7.665, 0.0, -3.194], [0.0, 3.613, -3.194], [-5.11, 0.0, -3.194], [-5.11, 3.613, -3.194], [0.0, 6.323, -1.916], [-2.555, 2.71, -1.916], [-5.11, 6.323, -1.916], [0.0, 2.71, -1.916], [-2.555, 6.323, -1.916], [-5.11, 2.71, -1.916], [-1.278, 1.807, -1.916], [-1.278, 5.42, -1.916], [-6.387, 1.807, -1.916], [1.278, 5.42, -1.916], [-3.832, 1.807, -1.916], [-3.832, 5.42, -1.916], [-1.278, 0.903, -0.639], [-1.278, 4.517, -0.639], [-6.387, 0.903, -0.639], [1.278, 4.517, -0.639], [-3.832, 0.903, -0.639], [-3.832, 4.517, -0.639], [0.0, 3.613, -0.639], [0.0, 7.227, -0.639], [-5.11, 3.613, -0.639], [-5.11, 7.227, -0.639], [-2.555, 3.613, -0.639], [-2.555, 7.227, -0.639], [0.0, 2.71, 0.639], [0.0, 6.323, 0.639], [-5.11, 2.71, 0.639], [-5.11, 6.323, 0.639], [-2.555, 2.71, 0.639], [-2.555, 6.323, 0.639], [1.278, 5.42, 0.639], [-1.278, 1.807, 0.639], [-3.832, 5.42, 0.639], [-6.387, 1.807, 0.639], [-1.278, 5.42, 0.639], [-3.832, 1.807, 0.639], [1.278, 4.517, 1.916], [-1.278, 0.903, 1.916], [-3.832, 4.517, 1.916], [-6.387, 0.903, 1.916], [-1.278, 4.517, 1.916], [-3.832, 0.903, 1.916], [-7.665, 0.0, 1.916], [0.0, 3.613, 1.916], [-5.11, 0.0, 1.916], [-5.11, 3.613, 1.916], [-2.555, 0.0, 1.916], [-2.555, 3.613, 1.916], [-5.11, 6.323, 3.194], [0.0, 2.71, 3.194], [-2.555, 6.323, 3.194], [-5.11, 2.71, 3.194], [0.0, 6.323, 3.194], [-2.555, 2.71, 3.194], [-6.387, 1.807, 3.194], [1.278, 5.42, 3.194], [-3.832, 1.807, 3.194], [-3.832, 5.42, 3.194], [-1.278, 1.807, 3.194], [-1.278, 5.42, 3.194], [-1.277, 0.903, 4.471], [-2.556, 0.002, 4.466], [-1.277, 4.517, 4.466], [-3.835, 0.904, 4.468], [0.001, 0.0, 4.469], [-2.553, 3.611, 4.469], [-5.11, 3.613, 4.472], [-5.11, -0.0, 4.466], [-3.83, 4.515, 4.472], [1.276, 4.514, 4.473], [-0.001, 3.612, 4.471], [-6.385, 0.904, 4.468], [-2.554, 2.71, 5.746], [-0.001, 6.324, 5.743], [-2.553, 6.323, 5.746], [-5.11, 6.319, 5.745], [-3.832, 1.808, 5.742], [-0.001, 2.712, 5.752], [-3.832, 5.418, 5.751], [-5.109, 2.708, 5.748], [-1.276, 1.807, 5.748], [-1.276, 5.415, 5.742], [-6.39, 1.81, 5.743], [1.276, 5.419, 5.751], [-5.116, 0.013, 7.001], [-2.56, 3.617, 7.015], [-5.108, 3.615, 7.028], [-2.554, 0.006, 7.004], [-1.283, 4.516, 7.012], [0.003, 0.001, 7.016], [-0.004, 3.619, 7.029], [-3.836, 4.518, 7.032], [-6.388, 0.911, 7.013], [-1.276, 0.904, 7.025], [-3.836, 0.908, 7.02], [1.28, 4.512, 7.034], [-2.558, 2.691, 8.303], [-1.283, 5.444, 8.295], [1.287, 5.422, 8.322], [-5.103, 6.317, 8.298], [-2.556, 6.306, 8.3], [-3.826, 1.826, 8.305], [-3.845, 5.414, 8.335], [0.0, 6.303, 8.287], [-1.272, 1.825, 8.319], [-6.388, 1.831, 8.307], [0.001, 2.708, 8.336], [-5.108, 2.711, 8.323], [-5.1, 0.101, 9.395], [-2.558, 3.694, 9.476], [-1.303, 4.51, 9.457], [-5.111, 3.664, 9.578], [-2.523, 0.054, 9.429], [-6.356, 0.87, 9.512], [-0.055, 3.714, 9.536], [-1.297, 0.855, 9.546], [-3.814, 0.855, 9.542], [0.017, 0.061, 9.524], [-3.836, 4.5, 9.597], [1.274, 4.515, 9.622], [1.48, 6.402, 11.167], [-5.252, 1.62, 11.191], [-1.438, 3.608, 11.345], [-2.539, 1.325, 11.648], [-3.388, 5.498, 11.682], [1.197, 3.839, 11.888], [-7.656, 1.402, 12.752], [-3.929, 3.354, 12.946], [-0.927, 6.08, 12.758], [-5.08, 0.873, 13.647], [-5.676, 5.863, 13.627], [-1.316, 3.541, 13.905], [-3.099, 5.644, 14.505], [-2.379, 1.029, 14.351], [-6.402, 3.233, 14.536], [-0.321, 5.572, 15.429], [-7.357, 0.617, 15.36], [-3.822, 3.094, 15.634], [-5.336, 5.234, 16.304], [-4.548, 0.456, 16.225], [-1.056, 2.803, 16.364], [-2.622, 5.003, 17.164], [0.805, 7.397, 17.063], [-6.042, 2.594, 17.31], [0.088, 4.766, 18.094], [-4.177, 7.163, 18.044], [-3.232, 2.323, 18.115], [-4.872, 4.44, 18.919], [-1.457, 6.91, 18.733], [-0.436, 2.139, 19.0], [-2.121, 4.398, 19.868], [1.108, 6.769, 19.861], [-5.414, 1.763, 19.946]]}}, {"contact_face": "(001)", "contact_strains_percent": [-0.1, -5.9], "area_angstrom2": 46.2, "formula": "B75Ir19N75Nb23", "electron_barrier_eV": 3.24, "hole_barrier_eV": 2.54, "interface_energy_J_per_m2": 3.41, "rough_electron_barriers_at_the_semiconductors_upper_and_lower_faces_from_the_field_in_its_middle_eV": [3.34, 3.15], "k_mesh": [4, 4, 1], "largest_force_eV_per_angstrom": 0.328, "relaxation_settled": true, "thickest_mixed_layer_angstrom": 0.0, "contact_atoms": 42, "contact_atoms_over_3.6_angstrom_from_the_semiconductors": 30, "structure_from_the_learned_potential": {"lattice_angstrom": [[-5.11, 3.613, 0.0], [-2.555, -7.227, 0.0], [-3.148, -1.162, 33.781]], "species": ["Ir", "Ir", "Ir", "Ir", "Ir", "Ir", "Nb", "Nb", "Nb", "Nb", "Nb", "Nb", "N", "N", "B", "N", "N", "B", "B", "B", "B", "N", "B", "N", "B", "B", "N", "N", "B", "N", "N", "B", "N", "N", "N", "N", "B", "B", "B", "B", "B", "N", "B", "B", "B", "B", "N", "N", "N", "N", "N", "B", "N", "B", "N", "B", "B", "N", "B", "N", "B", "N", "N", "N", "N", "N", "N", "B", "B", "B", "B", "B", "N", "N", "N", "N", "N", "B", "B", "B", "B", "B", "N", "N", "N", "N", "N", "B", "B", "B", "B", "B", "N", "N", "N", "N", "N", "B", "B", "B", "B", "B", "N", "N", "N", "N", "N", "B", "B", "B", "B", "B", "N", "N", "N", "N", "N", "B", "B", "B", "B", "B", "N", "N", "B", "N", "B", "N", "B", "N", "B", "B", "B", "N", "B", "N", "B", "B", "N", "N", "N", "B", "N", "B", "N", "N", "B", "B", "N", "B", "B", "N", "B", "B", "N", "B", "N", "B", "N", "N", "N", "B", "Nb", "Nb", "Nb", "Nb", "Nb", "Ir", "Ir", "Ir", "Ir", "Ir", "Ir", "Ir", "Nb", "Nb", "Nb", "Nb", "Nb", "Nb", "Ir", "Ir", "Ir", "Ir", "Ir", "Ir", "Nb", "Nb", "Nb", "Nb", "Nb", "Nb"], "cartesian_positions_angstrom": [[-2.602, -3.168, -13.682], [-5.126, 1.684, -13.632], [-3.907, -0.736, -13.586], [-1.299, 0.444, -13.527], [-6.373, -1.95, -13.53], [-5.136, -4.366, -13.491], [-2.858, -4.803, -11.623], [-2.343, -1.547, -11.628], [-4.808, 3.265, -11.534], [-5.445, 0.109, -11.521], [-2.742, 1.197, -11.436], [-4.932, -2.683, -11.388], [-5.12, -0.976, -9.621], [-5.122, -4.532, -9.588], [-6.425, -1.797, -9.534], [-2.533, -0.912, -9.562], [-2.576, -4.578, -9.522], [-1.235, -1.739, -9.524], [-3.79, -1.745, -9.52], [-3.88, 1.896, -9.475], [-3.848, -5.38, -9.482], [-5.11, 2.734, -9.478], [-2.556, -3.618, -8.313], [-1.269, -2.732, -8.321], [-5.112, -0.022, -8.309], [-5.115, -3.609, -8.304], [-3.843, 0.88, -8.299], [-3.828, -2.722, -8.308], [-2.551, 0.004, -8.299], [-6.39, -2.729, -8.283], [-3.847, -6.333, -8.272], [-2.563, -7.211, -8.259], [-5.109, -0.913, -7.028], [-5.115, -4.518, -7.028], [-2.56, -0.914, -7.022], [-2.55, -4.52, -7.016], [-3.832, -1.818, -7.01], [-6.386, -1.812, -7.003], [-1.28, -1.818, -7.002], [-3.836, -5.413, -6.998], [-3.835, 1.804, -6.994], [-5.117, 2.705, -6.994], [-2.556, -3.621, -5.736], [-5.109, -0.005, -5.735], [-5.119, -3.614, -5.736], [-2.554, 0.0, -5.736], [-3.836, -2.72, -5.747], [-6.393, -2.711, -5.738], [-3.839, -6.318, -5.738], [-1.281, -2.722, -5.742], [-3.834, 0.9, -5.735], [-2.563, -7.222, -5.724], [-2.558, -4.517, -4.466], [-3.834, -1.81, -4.464], [-5.114, -4.514, -4.466], [-1.276, -1.809, -4.462], [-3.837, -5.418, -4.455], [-5.114, -0.907, -4.466], [-6.39, -1.808, -4.457], [-2.556, -0.906, -4.47], [-3.834, 1.811, -4.452], [-5.113, 2.713, -4.464], [-3.832, -2.71, -3.194], [-3.832, 0.903, -3.194], [-1.278, -2.71, -3.194], [-3.832, -6.323, -3.194], [-6.387, -2.71, -3.194], [-2.555, 0.0, -3.194], [-5.11, -3.613, -3.194], [0.0, 0.0, -3.194], [-2.555, -3.613, -3.194], [-5.11, 0.0, -3.194], [-2.555, -0.903, -1.916], [-5.11, -4.517, -1.916], [-5.11, 2.71, -1.916], [-2.555, -4.517, -1.916], [-5.11, -0.903, -1.916], [-3.832, -5.42, -1.916], [-3.832, -1.807, -1.916], [-6.387, -1.807, -1.916], [-1.278, -1.807, -1.916], [-3.832, 1.807, -1.916], [-3.832, -6.323, -0.639], [-3.832, -2.71, -0.639], [-6.387, -2.71, -0.639], [-1.278, -2.71, -0.639], [-3.832, 0.903, -0.639], [-2.555, -3.613, -0.639], [-2.555, 0.0, -0.639], [-5.11, 0.0, -0.639], [-2.555, -7.227, -0.639], [-5.11, -3.613, -0.639], [-2.555, -4.517, 0.639], [-2.555, -0.903, 0.639], [-5.11, -0.903, 0.639], [-5.11, 2.71, 0.639], [-5.11, -4.517, 0.639], [-1.278, -1.807, 0.639], [-3.832, -5.42, 0.639], [-3.832, 1.807, 0.639], [-6.387, -1.807, 0.639], [-3.832, -1.807, 0.639], [-1.278, -2.71, 1.916], [-3.832, -6.323, 1.916], [-3.832, 0.903, 1.916], [-6.387, -2.71, 1.916], [-3.832, -2.71, 1.916], [-2.555, -7.227, 1.916], [-2.555, -3.613, 1.916], [-5.11, -3.613, 1.916], [-5.11, 0.0, 1.916], [-2.555, 0.0, 1.916], [-5.11, 2.71, 3.194], [-2.555, -4.517, 3.194], [-5.11, -4.517, 3.194], [-5.11, -0.903, 3.194], [-2.555, -0.903, 3.194], [-6.387, -1.807, 3.194], [-1.278, -1.807, 3.194], [-3.832, -1.807, 3.194], [-3.832, 1.807, 3.194], [-3.832, -5.42, 3.194], [-3.844, -6.327, 4.453], [-6.4, -2.714, 4.465], [-2.566, -7.232, 4.455], [-3.842, -2.71, 4.471], [-2.568, -0.002, 4.456], [-3.84, 0.907, 4.476], [-2.561, -3.612, 4.462], [-1.283, -2.712, 4.474], [-5.12, -3.613, 4.458], [-5.111, 0.003, 4.459], [-3.841, -5.42, 5.702], [-5.119, 2.702, 5.734], [-3.834, -1.798, 5.728], [-2.561, -0.896, 5.74], [-6.384, -1.807, 5.725], [-1.285, -1.806, 5.734], [-5.118, -4.52, 5.746], [-2.559, -4.522, 5.75], [-5.112, -0.892, 5.755], [-3.844, 1.803, 5.75], [-3.843, -6.336, 6.983], [-2.563, -7.23, 6.991], [-6.397, -2.747, 7.001], [-3.841, -2.72, 7.018], [-2.574, 0.02, 7.021], [-5.102, -3.612, 7.019], [-1.282, -2.733, 7.044], [-2.565, -3.601, 7.035], [-5.119, 0.003, 7.051], [-3.845, 0.9, 7.077], [-3.826, -5.334, 8.091], [-6.42, -1.788, 8.189], [-2.567, -0.924, 8.208], [-3.832, -1.731, 8.215], [-5.119, 2.74, 8.231], [-1.282, -1.728, 8.257], [-5.078, -4.506, 8.292], [-5.167, -0.98, 8.319], [-2.553, -4.552, 8.313], [-3.833, 1.881, 8.363], [-5.083, -2.526, 10.138], [-6.216, -0.005, 10.148], [-5.071, 3.361, 10.264], [-2.591, -1.183, 10.264], [-3.942, -4.977, 10.285], [-3.813, 1.126, 10.508], [-6.977, -1.881, 12.007], [-3.186, -3.124, 12.088], [-5.759, 1.688, 12.25], [-1.881, 0.515, 12.276], [-4.48, -0.713, 12.256], [-5.744, -4.301, 12.287], [-6.394, -0.137, 14.214], [-5.098, -2.51, 14.217], [-3.785, -4.878, 14.216], [-5.088, 3.562, 14.227], [-3.819, 1.107, 14.287], [-2.557, -1.356, 14.225], [-5.741, 1.702, 16.185], [-4.456, -0.709, 16.225], [-3.172, -3.109, 16.233], [-7.005, -1.902, 16.233], [-5.728, -4.311, 16.226], [-1.897, 0.497, 16.194], [-6.36, -0.074, 18.212], [-5.094, -2.49, 18.222], [-3.819, -4.936, 18.186], [-5.109, 3.485, 18.184], [-3.835, 1.08, 18.22], [-2.522, -1.288, 18.226]]}, "structure_relaxed_in_r2scan": {"lattice_angstrom": [[-5.11, 3.613, 0.0], [-2.555, -7.227, 0.0], [-3.14, -1.207, 33.797]], "species": ["Ir", "Ir", "Ir", "Ir", "Ir", "Ir", "Nb", "Nb", "Nb", "Nb", "Nb", "Nb", "N", "N", "B", "N", "N", "B", "B", "B", "B", "N", "B", "N", "B", "B", "N", "N", "B", "N", "N", "B", "N", "N", "N", "N", "B", "B", "B", "B", "B", "N", "B", "B", "B", "B", "N", "N", "N", "N", "N", "B", "N", "B", "N", "B", "B", "N", "B", "N", "B", "N", "N", "N", "N", "N", "N", "B", "B", "B", "B", "B", "N", "N", "N", "N", "N", "B", "B", "B", "B", "B", "N", "N", "N", "N", "N", "B", "B", "B", "B", "B", "N", "N", "N", "N", "N", "B", "B", "B", "B", "B", "N", "N", "N", "N", "N", "B", "B", "B", "B", "B", "N", "N", "N", "N", "N", "B", "B", "B", "B", "B", "N", "N", "B", "N", "B", "N", "B", "N", "B", "B", "B", "N", "B", "N", "B", "B", "N", "N", "N", "B", "N", "B", "N", "N", "B", "B", "N", "B", "B", "N", "B", "B", "N", "B", "N", "B", "N", "N", "N", "B", "Nb", "Nb", "Nb", "Nb", "Nb", "Ir", "Ir", "Ir", "Ir", "Ir", "Ir", "Ir", "Nb", "Nb", "Nb", "Nb", "Nb", "Nb", "Ir", "Ir", "Ir", "Ir", "Ir", "Ir", "Nb", "Nb", "Nb", "Nb", "Nb", "Nb"], "cartesian_positions_angstrom": [[-2.604, -3.049, -13.673], [-5.138, 1.802, -13.616], [-3.892, -0.624, -13.572], [-1.288, 0.57, -13.562], [-6.386, -1.836, -13.561], [-5.154, -4.251, -13.548], [-2.843, -4.659, -11.6], [-2.299, -1.408, -11.658], [-4.866, 3.372, -11.485], [-5.465, 0.149, -11.558], [-2.754, 1.397, -11.535], [-4.974, -2.578, -11.426], [-5.112, -0.974, -9.641], [-5.13, -4.548, -9.592], [-6.424, -1.783, -9.531], [-2.53, -0.908, -9.561], [-2.569, -4.552, -9.51], [-1.222, -1.73, -9.534], [-3.773, -1.737, -9.527], [-3.902, 1.905, -9.49], [-3.838, -5.367, -9.492], [-5.114, 2.764, -9.453], [-2.549, -3.603, -8.317], [-1.263, -2.728, -8.326], [-5.11, -0.009, -8.313], [-5.115, -3.601, -8.316], [-3.849, 0.888, -8.321], [-3.824, -2.716, -8.321], [-2.553, 0.014, -8.323], [-6.384, -2.711, -8.291], [-3.847, -6.32, -8.293], [-2.559, -7.189, -8.261], [-5.104, -0.916, -7.038], [-5.119, -4.517, -7.034], [-2.547, -0.911, -7.039], [-2.56, -4.516, -7.019], [-3.822, -1.809, -7.025], [-6.39, -1.801, -7.017], [-1.269, -1.814, -7.018], [-3.842, -5.416, -7.014], [-3.839, 1.802, -7.013], [-5.108, 2.71, -7.003], [-2.558, -3.619, -5.749], [-5.109, -0.005, -5.756], [-5.115, -3.616, -5.748], [-2.555, -0.01, -5.756], [-3.835, -2.714, -5.75], [-6.389, -2.711, -5.745], [-3.835, -6.329, -5.742], [-1.278, -2.72, -5.743], [-3.832, 0.896, -5.744], [-2.555, -7.232, -5.738], [-2.554, -4.517, -4.468], [-3.834, -1.809, -4.472], [-5.109, -4.52, -4.469], [-1.281, -1.807, -4.47], [-3.832, -5.422, -4.47], [-5.109, -0.902, -4.475], [-6.386, -1.808, -4.471], [-2.559, -0.904, -4.472], [-3.832, 1.806, -4.468], [-5.111, 2.708, -4.464], [-3.832, -2.71, -3.194], [-3.832, 0.903, -3.194], [-1.278, -2.71, -3.194], [-3.832, -6.323, -3.194], [-6.387, -2.71, -3.194], [-2.555, 0.0, -3.194], [-5.11, -3.613, -3.194], [0.0, 0.0, -3.194], [-2.555, -3.613, -3.194], [-5.11, 0.0, -3.194], [-2.555, -0.903, -1.916], [-5.11, -4.517, -1.916], [-5.11, 2.71, -1.916], [-2.555, -4.517, -1.916], [-5.11, -0.903, -1.916], [-3.832, -5.42, -1.916], [-3.832, -1.807, -1.916], [-6.387, -1.807, -1.916], [-1.278, -1.807, -1.916], [-3.832, 1.807, -1.916], [-3.832, -6.323, -0.639], [-3.832, -2.71, -0.639], [-6.387, -2.71, -0.639], [-1.278, -2.71, -0.639], [-3.832, 0.903, -0.639], [-2.555, -3.613, -0.639], [-2.555, 0.0, -0.639], [-5.11, 0.0, -0.639], [-2.555, -7.227, -0.639], [-5.11, -3.613, -0.639], [-2.555, -4.517, 0.639], [-2.555, -0.903, 0.639], [-5.11, -0.903, 0.639], [-5.11, 2.71, 0.639], [-5.11, -4.517, 0.639], [-1.278, -1.807, 0.639], [-3.832, -5.42, 0.639], [-3.832, 1.807, 0.639], [-6.387, -1.807, 0.639], [-3.832, -1.807, 0.639], [-1.278, -2.71, 1.916], [-3.832, -6.323, 1.916], [-3.832, 0.903, 1.916], [-6.387, -2.71, 1.916], [-3.832, -2.71, 1.916], [-2.555, -7.227, 1.916], [-2.555, -3.613, 1.916], [-5.11, -3.613, 1.916], [-5.11, 0.0, 1.916], [-2.555, 0.0, 1.916], [-5.11, 2.71, 3.194], [-2.555, -4.517, 3.194], [-5.11, -4.517, 3.194], [-5.11, -0.903, 3.194], [-2.555, -0.903, 3.194], [-6.387, -1.807, 3.194], [-1.278, -1.807, 3.194], [-3.832, -1.807, 3.194], [-3.832, 1.807, 3.194], [-3.832, -5.42, 3.194], [-3.834, -6.319, 4.465], [-6.391, -2.704, 4.468], [-2.558, -7.228, 4.462], [-3.836, -2.708, 4.472], [-2.556, -0.0, 4.47], [-3.832, 0.904, 4.481], [-2.555, -3.608, 4.47], [-1.276, -2.712, 4.474], [-5.116, -3.61, 4.468], [-5.106, 0.004, 4.475], [-3.838, -5.406, 5.725], [-5.11, 2.71, 5.726], [-3.823, -1.795, 5.74], [-2.549, -0.896, 5.744], [-6.39, -1.794, 5.739], [-1.272, -1.803, 5.749], [-5.111, -4.51, 5.743], [-2.559, -4.502, 5.748], [-5.104, -0.898, 5.759], [-3.835, 1.809, 5.77], [-3.833, -6.324, 6.996], [-2.547, -7.22, 6.994], [-6.389, -2.725, 6.995], [-3.828, -2.702, 7.029], [-2.566, 0.028, 7.037], [-5.092, -3.598, 7.035], [-1.268, -2.723, 7.054], [-2.553, -3.586, 7.052], [-5.11, 0.015, 7.05], [-3.838, 0.902, 7.083], [-3.812, -5.342, 8.123], [-6.44, -1.797, 8.199], [-2.562, -0.922, 8.222], [-3.828, -1.721, 8.214], [-5.102, 2.749, 8.211], [-1.262, -1.724, 8.275], [-5.06, -4.495, 8.305], [-5.176, -0.997, 8.348], [-2.547, -4.53, 8.306], [-3.817, 1.881, 8.38], [-5.112, -2.464, 10.162], [-6.204, 0.039, 10.171], [-5.076, 3.431, 10.195], [-2.56, -1.122, 10.291], [-3.909, -4.893, 10.342], [-3.811, 1.197, 10.509], [-6.987, -1.835, 12.086], [-3.168, -3.041, 12.124], [-5.719, 1.777, 12.258], [-1.9, 0.576, 12.262], [-4.482, -0.644, 12.222], [-5.74, -4.247, 12.296], [-6.385, -0.052, 14.155], [-5.079, -2.426, 14.232], [-3.801, -4.827, 14.193], [-5.089, 3.626, 14.209], [-3.821, 1.164, 14.384], [-2.525, -1.266, 14.202], [-5.742, 1.773, 16.199], [-4.46, -0.649, 16.242], [-3.175, -3.043, 16.24], [-7.002, -1.834, 16.223], [-5.712, -4.227, 16.225], [-1.888, 0.573, 16.241], [-6.401, -0.039, 18.199], [-5.047, -2.399, 18.246], [-3.839, -4.88, 18.219], [-5.049, 3.596, 18.158], [-3.861, 1.155, 18.184], [-2.495, -1.204, 18.224]]}}], "notes_on_the_results": {"notes": ["the search could add or remove atoms at the chemical potentials given, as if from a reservoir, and the interface energy includes what that gained; had the two crystals been their only source, with pure elements left over, the same cells would give 4.07 J/m², or less if those elements reacted in turn"]}, "run_times": ["structure search with the learned potential PET-MAD, 2 runs (192 to 237 atoms): 1,385 to 1,634 s each on 16 vCPUs (AMD EPYC).", "r²SCAN relaxation in our DFT code, 2 runs (192 to 237 atoms): 638 to 749 s each on 16 vCPUs (Intel Xeon).", "r²SCAN single point in our DFT code (237 atoms): 1,385 s on 16 vCPUs (Intel Xeon).", "r²SCAN single point in our DFT code (192 atoms): 259 s on 16 vCPUs (Intel Xeon)."]}